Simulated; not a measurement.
{"formula": "SrTi4O8", "space_group": "P-1", "property": "refractive index and optical absorption", "method": {"name": "r²SCAN+U by independent particles, moved to HSE06's gap, without excitons, local fields, phonons or spin–orbit coupling", "program": "dft", "known_error": "We have no test on magnets, and in our tests on 54 other crystals with direct gaps over 1.2 eV, it missed the refractive index measured below the gap by 3% on average."}, "notes": ["In a magnet one shift for all transitions is crude, and those within an ion's own shell, which colour many such crystals, are missing.", "HSE06 can hold up moments and open a false gap in a compound that is really a metal, as many with one d electron or a mixed valence are.", "The onsets share the error of HSE06's gap. In our tests on seven magnetic oxides of Ti or V, HSE06's gap was 0.9 to 2.2 eV wider than the measured one.", "Coordinates of k are in the reciprocal axes of the conventional cell.", "The remaining notes are on the crystal's structure and ground state.", "r²SCAN+U can choose the wrong magnetic order, or give one to a crystal that really has none.", "A U can give moments to a compound with one d electron that really has none, as it does the metal SrVO₃, and VO₂, whose ions really pair.", "With a U, an order of the d orbitals can distort a crystal far more than it really does."], "values": {"refractive_index_at_long_wavelengths": 2.05, "electronic_permittivity": 4.19, "refractive_index_at_589_nm": 2.13, "refractive_index_at_589_nm_by_polarisation": {"at 38° from c": 1.84, "at 31° from b": 2.02, "at 58° from a": 2.49}, "birefringence_at_long_wavelengths": 0.395, "birefringence_at_589_nm": 0.652, "abbe_number": null, "onset_of_direct_absorption_at_1_per_μm_eV": 1.72, "onset_above_band_gap_eV": 0.12, "onset_of_direct_absorption_at_10_per_μm_eV": 2.32, "direct_absorption_at_589_nm_per_μm": 6.4, "efficiency_of_an_ideal_solar_cell_0.5_μm_thick_by_direct_absorption_percent": 24.1}, "structure": {"cell": {"a": 6.006, "b": 6.022, "c": 6.625, "alpha": 63.21, "beta": 78.73, "gamma": 60.62}, "sites": [["Sr", "1a", 0, 0, 0], ["Ti", "2i", 0.0101, 0.7191, 0.553], ["Ti", "2i", 0.4984, 0.2485, 0.5053], ["O", "2i", 0.155, 0.3245, 0.6807], ["O", "2i", 0.1575, 0.8432, 0.6777], ["O", "2i", 0.3058, 0.6842, 0.342], ["O", "2i", 0.319, 0.1868, 0.328]], "relaxed_in": "r²SCAN+U (U = 1.4 eV on Ti)", "starting_structure": "a calculated one from the Alexandria database"}, "ground_state": {"method": "r²SCAN+U", "program": "dft", "energy_above_hull_meV_per_atom": 78, "magnetic_order": "antiferromagnetic"}, "notes_on_the_results": {"notes": ["Every transition is moved up by 0.76 eV, which makes the least direct gap 1.69 eV, as in HSE06. The band gap in HSE06 is 1.59 eV, and without phonons nothing is absorbed between the two.", "The transition across r²SCAN+U's least direct gap, at the zone-boundary point k = (0.5, 0, 0), is weak: its Kane energy 2|p|²/m is 0.02 eV, as a mean over polarisations. No transition at that point up to 3.0 eV higher has a mean Kane energy of 1 eV.", "Some polarisation reaches 1 per μm at 1.69 eV, and at 2.34 eV all of them do, a spread of 0.65 eV. The first polarisation lies at 13° from a and the last nearly perpendicular to the ab plane, 83° apart.", "Up to 9 eV, the mean ε₂, smoothed, has peaks of 2.3 at 2.4 eV and 4.3 at 5.6 eV.", "Light of 589 nm lies above the direct gap, so the index there is the real part of a complex one, which we haven't tested and which can change fast with the wavelength. The mean index doesn't rise from 656 nm to 486, where it is 2.28 and 1.60, so it has no Abbe number.", "Sunlight (AM1.5G) offers 25.7 mA/cm² above the band gap of 1.59 eV, of which a film 500 nm thick on a mirror, with no reflection at its front, absorbs 20.3 by direct transitions. With only the radiative loss of a perfect absorber with that gap, a film's efficiency would be 24.1%.", "The remaining notes are on the crystal's structure and ground state.", "The crystal's relaxation began in space group C2/m with 13 atoms in the primitive cell, and didn't keep that symmetry.", "Against the structure on which the magnetic orders were first compared, the lowest one's relaxation shifts atoms by up to 0.07 Å."]}, "run_times": {"this_property": ["HSE06 single point with band energies (13 atoms, 48 k-points, bands at 6 k-points, spin-polarised): 93 s on 16 vCPUs (Intel Xeon).", "r²SCAN+U single point with independent-particle optics, 2 runs (13 atoms, 6×6×6 k-mesh, spin-polarised): 75 s (1 k-point for the optics, 43 empty bands) and 18 min (66 empty bands) on 16 vCPUs (AMD EPYC).", "Together these used 5.6 vCPU-hours."]}}